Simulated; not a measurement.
{"pair": "Ba–Tl", "atomic_numbers": [56, 81], "series": ["Short-range repulsion between Ba and another atom", "Short-range repulsion between Tl and another atom"], "about": "The energy of two neutral atoms as they're pushed together, over that of the separate atoms in the same method. It sets how an ion scatters and slows in plasma etching, sputtering and implantation. Each value is that of the lowest electronic state found with the nuclei at rest. A real collision can be too fast to stay in that state, and can eject electrons, and in a solid the neighbours change the last few eV.", "method": "All-electron calculations in PySCF, spin-unrestricted, with scalar relativity (spin-free X2C), Gaussian nuclei, density fitting and no spin–orbit coupling. The basis is Dyall's uncontracted all-electron triple-zeta one, to which we added even-tempered diffuse functions, and d and f functions in its gaps. It has no counterpoise correction. Of the functionals, r²SCAN is the main one, and only ωB97M-V has a term for dispersion.", "search": "At each distance r²SCAN searched the spins and the numbers of filled σ, π, δ and φ orbitals, in the like double-zeta basis, with real orbitals and the symmetry C2v. It moved one electron at a time, tried the neighbouring distances' configurations and orbitals, and tried opposite spins on the two atoms. The other methods ranked up to twelve of its configurations within 2 eV of its lowest, in that basis. Its own lowest few and each of theirs were then run in the triple-zeta basis, where each method gives its lowest. They all start from r²SCAN's orbitals, so they can miss a state that it puts higher or lacks, as where Hartree–Fock would part the two spins further, or slide into another of the same symmetry. No solution's stability was tested, so one may be a saddle point, and too high. For each free atom, up to eight within 2 eV were run in every method. A d-block atom was also run from every high-spin filling of its s and d orbitals, and of their hybrids. Under about 100 eV, Hartree–Fock then made a like search of its own for the pair, and gives the lower of its two results. MP2 and CCSD(T) weren't run on that search's states.", "correlated_methods": "CCSD(T) is unrestricted MP2 in the triple-zeta basis, plus the difference between CCSD(T) and MP2 in the double-zeta one, without its highest empty orbitals. For the pair it's the lowest over the configurations that are lowest in r²SCAN, ωB97M-V or MP2. A run with an amplitude over 0.6 has broken down, and isn't counted, for the pair or for an atom. CCSD(T) also needs the same Hartree–Fock determinant in both bases. So under 100 eV it isn't given where a jump in the difference between their MP2 correlation energies suggests otherwise, as at about 0.2% of points. MP2 and CCSD(T) correlate the outer 23 of the 137 electrons, and are given only at distances where a gap still lies between those and the rest. In MP2 tests of four heavy pairs that freeze shallow shells, that raised the repulsion by up to 4% at 20 to 110 eV, and by up to 16% at a few eV.", "formulas": "ZBL, Kr–C and Molière aren't calculations of this pair. They're the general screened Coulomb formulas that simulators of sputtering and implantation use, with the last two on Firsov's screening length, as in SDTrimSP's manual (Mutzke et al., report IPP 2019-02).", "numerical_checks": "A sample of 89 pairs was searched again, about twice as widely. Atoms with open d shells are the hardest to search, and there is one such atom in 39 of those pairs, and two in 14. Of the sample's 1845 distances, the second search was over 0.05 eV lower at 5 (at worst by 0.08 eV, for Mg–La at 2.2 Å, or 4% of its energy of 2.11 eV), and the first at 4 (at worst by 0.12 eV, for Br–Zr at 2 Å, or 7.1% of its energy of -1.67 eV). At 24 test geometries of 12 pairs, a much finer grid, exact integrals on the same density, and dropping fewer nearly dependent functions each moved r²SCAN's repulsion by at most 0.004 eV, and at most 0.7%.", "lab_check": "This sort of pair hasn't been checked against measurements, which we have only for pairs of noble gases. Pairs of noble gases missed our check against 26 curves of 14 pairs, which were fitted to the scattering of fast beams between 1954 and 1974, and mostly come from one review (Leonas, Sov. Phys. Usp. 15, 266 (1973)). At the middles of those curves, from 0.4 to 78 eV, r²SCAN's closest approach is off by a mean 5.4% (the mark was 5%, the signed mean is +3.7% and the worst 13%), CCSD(T)'s by 5.4% and the ZBL formula's by 9.7%. In its changes between pairs, of a mean 0.61 Å, r²SCAN is off by 21% (the mark was a third), with the right sign in 219 of the 222 over 0.1 Å.", "doubts": ["All the methods lack spin–orbit coupling, which is strong in Tl. In rough tests of six pairs with W, Pt, Pb or Bi (smeared r²SCAN without spin, in the double-zeta basis), it raised the repulsion by 8 to 48% at 2 to 5 eV, and moved it by up to 5% near 35 eV, and by at most 0.6% over 200 eV. So the last few eV are probably too low, and the free atom's spin needn't be the real one's."], "free_atoms_in_r²SCAN": {"Ba": {"spin": 0, "highest_filled_level_eV": -3.21}, "Tl": {"spin": 1, "highest_filled_level_eV": -2.89}}, "energies_eV": [{"distance_Å": 0.4, "r²SCAN": 9419.5, "LDA": 9396.3, "PBE0": 9415.0, "ωB97M-V": 9419.9, "Hartree–Fock": 9436.1, "ZBL": 10517.9, "Kr–C": 8991.1, "Molière": 10996.2}, {"distance_Å": 0.45, "r²SCAN": 6620.5, "LDA": 6601.2, "PBE0": 6617.7, "ωB97M-V": 6622.0, "Hartree–Fock": 6637.8, "MP2": 6630.8, "CCSD(T)": 6632.7, "ZBL": 7388.6, "Kr–C": 6225.8, "Molière": 7904.4}, {"distance_Å": 0.5, "r²SCAN": 4811.4, "LDA": 4794.6, "PBE0": 4809.8, "ωB97M-V": 4813.8, "Hartree–Fock": 4830.7, "MP2": 4823.3, "CCSD(T)": 4825.5, "ZBL": 5310.0, "Kr–C": 4410.0, "Molière": 5766.2}, {"distance_Å": 0.6, "r²SCAN": 2676.0, "LDA": 2661.3, "PBE0": 2676.1, "ωB97M-V": 2679.8, "Hartree–Fock": 2702.2, "MP2": 2687.0, "CCSD(T)": 2692.4, "ZBL": 2891.4, "Kr–C": 2334.1, "Molière": 3166.8}, {"distance_Å": 0.7, "r²SCAN": 1554.8, "LDA": 1543.3, "PBE0": 1555.3, "ωB97M-V": 1558.4, "Hartree–Fock": 1575.4, "MP2": 1564.3, "CCSD(T)": 1568.4, "ZBL": 1660.1, "Kr–C": 1302.5, "Molière": 1791.8}, {"distance_Å": 0.8, "r²SCAN": 952.2, "LDA": 942.3, "PBE0": 952.2, "ωB97M-V": 954.8, "Hartree–Fock": 969.9, "MP2": 959.6, "CCSD(T)": 962.0, "ZBL": 991.8, "Kr–C": 754.3, "Molière": 1035.4}, {"distance_Å": 0.9, "r²SCAN": 597.2, "LDA": 589.5, "PBE0": 597.1, "ωB97M-V": 599.2, "Hartree–Fock": 611.0, "MP2": 603.2, "CCSD(T)": 605.0, "ZBL": 611.8, "Kr–C": 448.6, "Molière": 607.9}, {"distance_Å": 1.0, "r²SCAN": 378.8, "LDA": 372.8, "PBE0": 378.7, "ωB97M-V": 380.3, "Hartree–Fock": 389.4, "MP2": 383.1, "CCSD(T)": 384.5, "ZBL": 387.8, "Kr–C": 271.9, "Molière": 361.3}, {"distance_Å": 1.1, "r²SCAN": 244.4, "LDA": 240.0, "PBE0": 244.5, "ωB97M-V": 245.7, "Hartree–Fock": 252.7, "MP2": 247.7, "CCSD(T)": 248.8, "ZBL": 251.8, "Kr–C": 167.2, "Molière": 217.0}, {"distance_Å": 1.2, "r²SCAN": 161.2, "LDA": 157.8, "PBE0": 161.5, "ωB97M-V": 162.4, "Hartree–Fock": 167.7, "MP2": 163.7, "CCSD(T)": 164.6, "ZBL": 167.0, "Kr–C": 103.9, "Molière": 131.4}, {"distance_Å": 1.3, "r²SCAN": 108.7, "LDA": 106.0, "PBE0": 108.9, "ωB97M-V": 109.7, "Hartree–Fock": 114.0, "MP2": 110.5, "CCSD(T)": 111.3, "ZBL": 113.0, "Kr–C": 65.16, "Molière": 80.1}, {"distance_Å": 1.4, "r²SCAN": 74.54, "LDA": 72.36, "PBE0": 74.81, "ωB97M-V": 75.41, "Hartree–Fock": 79.07, "MP2": 75.94, "CCSD(T)": 76.69, "ZBL": 77.79, "Kr–C": 41.14, "Molière": 49.13}, {"distance_Å": 1.5, "r²SCAN": 51.75, "LDA": 49.95, "PBE0": 52.04, "ωB97M-V": 52.56, "Hartree–Fock": 55.77, "MP2": 52.88, "CCSD(T)": 53.6, "ZBL": 54.41, "Kr–C": 26.12, "Molière": 30.29}, {"distance_Å": 1.6, "r²SCAN": 36.21, "LDA": 34.7, "PBE0": 36.52, "ωB97M-V": 36.99, "Hartree–Fock": 39.88, "MP2": 37.18, "CCSD(T)": 37.87, "ZBL": 38.6, "Kr–C": 16.66, "Molière": 18.75}, {"distance_Å": 1.8, "r²SCAN": 17.87, "LDA": 16.81, "PBE0": 18.24, "ωB97M-V": 18.64, "Hartree–Fock": 20.92, "MP2": 18.73, "CCSD(T)": 19.31, "ZBL": 20.13, "Kr–C": 6.864, "Molière": 7.273}, {"distance_Å": 2.0, "r²SCAN": 8.714, "LDA": 7.964, "PBE0": 9.084, "ωB97M-V": 9.446, "Hartree–Fock": 11.1, "MP2": 9.503, "CCSD(T)": 9.977, "ZBL": 10.9, "Kr–C": 2.863, "Molière": 2.856}, {"distance_Å": 2.2, "r²SCAN": 4.016, "LDA": 3.516, "PBE0": 4.395, "ωB97M-V": 4.733, "Hartree–Fock": 5.804, "MP2": 4.712, "CCSD(T)": 5.087, "ZBL": 6.074, "Kr–C": 1.207, "Molière": 1.133}, {"distance_Å": 2.4, "r²SCAN": 1.359, "LDA": 1.084, "PBE0": 1.76, "ωB97M-V": 2.231, "Hartree–Fock": 2.863, "MP2": 2.061, "CCSD(T)": 2.366, "ZBL": 3.455, "Kr–C": 0.513, "Molière": 0.453}, {"distance_Å": 2.6, "r²SCAN": -0.074, "LDA": -0.186, "PBE0": 0.346, "ωB97M-V": 0.83, "Hartree–Fock": 1.237, "MP2": 0.673, "CCSD(T)": 0.914, "ZBL": 1.995, "Kr–C": 0.22, "Molière": 0.182}, {"distance_Å": 2.8, "r²SCAN": -0.788, "LDA": -0.79, "PBE0": -0.36, "ωB97M-V": 0.148, "Hartree–Fock": 0.377, "MP2": 0.004, "CCSD(T)": 0.19, "ZBL": 1.165, "Kr–C": 0.095, "Molière": 0.074}], "closest_approach": {"about": "The turning point of a head-on collision with that energy in the centre-of-mass frame, by interpolating each method's energies.", "values": [{"energy_eV": 1, "distance_Å": {"r²SCAN": 2.439, "LDA": 2.41, "PBE0": 2.491, "ωB97M-V": 2.568, "Hartree–Fock": 2.642, "MP2": 2.544, "CCSD(T)": 2.584, "ZBL": 2.858, "Kr–C": 2.244, "Molière": 2.227}, "formulas'_errors_in_%_of_r²SCAN's_distance": {"ZBL": 17.1, "Kr–C": -8.0, "Molière": -8.7}, "of_the_methods_but_Hartree–Fock": {"spread_in_%_of_r²SCAN's_distance": 7.1, "against_ZBL": "all stop the atoms closer together"}}, {"energy_eV": 3, "distance_Å": {"r²SCAN": 2.263, "LDA": 2.233, "PBE0": 2.291, "ωB97M-V": 2.326, "Hartree–Fock": 2.388, "MP2": 2.315, "CCSD(T)": 2.342, "ZBL": 2.451, "Kr–C": 1.989, "Molière": 1.989}, "formulas'_errors_in_%_of_r²SCAN's_distance": {"ZBL": 8.3, "Kr–C": -12.1, "Molière": -12.1}, "of_the_methods_but_Hartree–Fock": {"spread_in_%_of_r²SCAN's_distance": 4.8, "against_ZBL": "all stop the atoms closer together"}}, {"energy_eV": 10, "distance_Å": {"r²SCAN": 1.962, "LDA": 1.94, "PBE0": 1.973, "ωB97M-V": 1.983, "Hartree–Fock": 2.033, "MP2": 1.985, "CCSD(T)": 1.999, "ZBL": 2.029, "Kr–C": 1.715, "Molière": 1.732}, "formulas'_errors_in_%_of_r²SCAN's_distance": {"ZBL": 3.4, "Kr–C": -12.6, "Molière": -11.7}, "of_the_methods_but_Hartree–Fock": {"spread_in_%_of_r²SCAN's_distance": 3.0, "against_ZBL": "all stop the atoms closer together"}}, {"energy_eV": 30, "distance_Å": {"r²SCAN": 1.653, "LDA": 1.64, "PBE0": 1.656, "ωB97M-V": 1.66, "Hartree–Fock": 1.687, "MP2": 1.662, "CCSD(T)": 1.668, "ZBL": 1.676, "Kr–C": 1.469, "Molière": 1.502}, "formulas'_errors_in_%_of_r²SCAN's_distance": {"ZBL": 1.4, "Kr–C": -11.1, "Molière": -9.1}, "of_the_methods_but_Hartree–Fock": {"spread_in_%_of_r²SCAN's_distance": 1.7, "against_ZBL": "all stop the atoms closer together"}}, {"energy_eV": 100, "distance_Å": {"r²SCAN": 1.322, "LDA": 1.315, "PBE0": 1.322, "ωB97M-V": 1.324, "Hartree–Fock": 1.335, "MP2": 1.326, "CCSD(T)": 1.328, "ZBL": 1.332, "Kr–C": 1.208, "Molière": 1.255}, "formulas'_errors_in_%_of_r²SCAN's_distance": {"ZBL": 0.8, "Kr–C": -8.6, "Molière": -5.0}, "of_the_methods_but_Hartree–Fock": {"spread_in_%_of_r²SCAN's_distance": 1.0, "against_ZBL": "all stop the atoms closer together"}}, {"energy_eV": 300, "distance_Å": {"r²SCAN": 1.053, "LDA": 1.049, "PBE0": 1.053, "ωB97M-V": 1.054, "Hartree–Fock": 1.06, "MP2": 1.055, "CCSD(T)": 1.056, "ZBL": 1.059, "Kr–C": 0.98, "Molière": 1.036}, "formulas'_errors_in_%_of_r²SCAN's_distance": {"ZBL": 0.6, "Kr–C": -6.9, "Molière": -1.6}, "of_the_methods_but_Hartree–Fock": {"spread_in_%_of_r²SCAN's_distance": 0.7, "against_ZBL": "all stop the atoms closer together"}}, {"energy_eV": 1000, "distance_Å": {"r²SCAN": 0.79, "LDA": 0.788, "PBE0": 0.79, "ωB97M-V": 0.79, "Hartree–Fock": 0.794, "MP2": 0.791, "CCSD(T)": 0.792, "ZBL": 0.798, "Kr–C": 0.748, "Molière": 0.806}, "formulas'_errors_in_%_of_r²SCAN's_distance": {"ZBL": 1.1, "Kr–C": -5.3, "Molière": 2.1}, "of_the_methods_but_Hartree–Fock": {"spread_in_%_of_r²SCAN's_distance": 0.5, "against_ZBL": "all stop the atoms closer together"}}, {"energy_eV": 3000, "distance_Å": {"r²SCAN": 0.58, "LDA": 0.579, "PBE0": 0.58, "ωB97M-V": 0.58, "Hartree–Fock": 0.581, "MP2": 0.58, "CCSD(T)": 0.581, "ZBL": 0.594, "Kr–C": 0.559, "Molière": 0.609}, "formulas'_errors_in_%_of_r²SCAN's_distance": {"ZBL": 2.4, "Kr–C": -3.5, "Molière": 5.1}, "of_the_methods_but_Hartree–Fock": {"spread_in_%_of_r²SCAN's_distance": 0.3, "against_ZBL": "all stop the atoms closer together"}}]}, "momentum_transfer_cross_section": {"about": "The classical scattering integral of 1 − cos θ over the impact area, at that energy in the centre-of-mass frame, by our own quadrature. A calculated curve counts only where it's positive, so the pair's attraction is left out. The nuclear stopping is the energy that the moving atom loses to one at rest, integrated over the impact area, and so is that area times half its loss in a head-on collision. It's for the elements' mean masses, and leaves out electronic stopping.", "values": [{"energy_eV": 100, "area_Å²": {"r²SCAN": 6.31, "LDA": 6.24, "PBE0": 6.32, "ωB97M-V": 6.33, "Hartree–Fock": 6.46, "MP2": 6.35, "CCSD(T)": 6.37, "ZBL": 6.38, "Kr–C": 5.15, "Molière": 5.49}, "formulas'_errors_in_%_of_r²SCAN's_area": {"ZBL": 1.0, "Kr–C": -18.5, "Molière": -13.0}, "nuclear_stopping": {"Ba on Tl": {"energy_in_the_laboratory_eV": 167, "eV_Å²": {"r²SCAN": 507.0, "ZBL": 513.0}}, "Tl on Ba": {"energy_in_the_laboratory_eV": 249, "eV_Å²": {"r²SCAN": 755.0, "ZBL": 763.0}}}}, {"energy_eV": 300, "area_Å²": {"r²SCAN": 4.05, "LDA": 4.02, "PBE0": 4.05, "ωB97M-V": 4.06, "Hartree–Fock": 4.11, "MP2": 4.07, "CCSD(T)": 4.08, "ZBL": 4.09, "Kr–C": 3.47, "Molière": 3.82}, "formulas'_errors_in_%_of_r²SCAN's_area": {"ZBL": 1.0, "Kr–C": -14.3, "Molière": -5.6}, "nuclear_stopping": {"Ba on Tl": {"energy_in_the_laboratory_eV": 502, "eV_Å²": {"r²SCAN": 976.0, "ZBL": 987.0}}, "Tl on Ba": {"energy_in_the_laboratory_eV": 746, "eV_Å²": {"r²SCAN": 1450.0, "ZBL": 1470.0}}}}, {"energy_eV": 1000, "area_Å²": {"r²SCAN": 2.36, "LDA": 2.34, "PBE0": 2.36, "ωB97M-V": 2.36, "Hartree–Fock": 2.38, "MP2": 2.37, "CCSD(T)": 2.37, "ZBL": 2.39, "Kr–C": 2.08, "Molière": 2.39}, "formulas'_errors_in_%_of_r²SCAN's_area": {"ZBL": 1.2, "Kr–C": -11.5, "Molière": 1.5}, "nuclear_stopping": {"Ba on Tl": {"energy_in_the_laboratory_eV": 1672, "eV_Å²": {"r²SCAN": 1890.0, "ZBL": 1920.0}}, "Tl on Ba": {"energy_in_the_laboratory_eV": 2488, "eV_Å²": {"r²SCAN": 2820.0, "ZBL": 2850.0}}}}, {"energy_eV": 3000, "area_Å²": {"r²SCAN": 1.32, "LDA": 1.31, "PBE0": 1.32, "ωB97M-V": 1.32, "Hartree–Fock": 1.32, "MP2": 1.32, "CCSD(T)": 1.32, "ZBL": 1.36, "Kr–C": 1.21, "Molière": 1.43}, "formulas'_errors_in_%_of_r²SCAN's_area": {"ZBL": 3.6, "Kr–C": -8.2, "Molière": 8.4}, "nuclear_stopping": {"Ba on Tl": {"energy_in_the_laboratory_eV": 5016, "eV_Å²": {"r²SCAN": 3170.0, "ZBL": 3290.0}}, "Tl on Ba": {"energy_in_the_laboratory_eV": 7465, "eV_Å²": {"r²SCAN": 4720.0, "ZBL": 4900.0}}}}]}, "electronic_states": {"about": "In r²SCAN. The screening is the energy as a share of the bare nuclei's repulsion. The spin is the excess of electrons with one spin over those with the other, or 2S. Where S² is well over S(S + 1), the determinant mixes several spin states, and its spin needn't be the true ground state's. Other methods' spins are given where their lowest configuration's differs. A dipole is positive if the second atom's end is. The next configuration's energy is over the lowest's, and is given only where one that was run lies within 1 eV. It has to differ in its numbers of σ, π, δ or φ electrons, or of doubly filled orbitals.", "values": [{"distance_Å": 0.4, "screening": 0.0577, "electrons": "46 σ, 55 π, 28 δ, 8 φ", "spin": 1, "S²": 0.75, "highest_filled_level_eV": -4.95, "dipole_D": -3.18, "starts_tried": 6}, {"distance_Å": 0.45, "screening": 0.0456, "electrons": "46 σ, 55 π, 28 δ, 8 φ", "spin": 1, "S²": 0.75, "highest_filled_level_eV": -3.82, "dipole_D": -4.18, "starts_tried": 8}, {"distance_Å": 0.5, "screening": 0.0368, "electrons": "46 σ, 55 π, 28 δ, 8 φ", "spin": 1, "S²": 0.75, "highest_filled_level_eV": -3.7, "dipole_D": -3.95, "starts_tried": 10}, {"distance_Å": 0.6, "screening": 0.0246, "electrons": "46 σ, 56 π, 27 δ, 8 φ", "spin": 1, "S²": 0.75, "highest_filled_level_eV": -5.12, "dipole_D": -2.39, "starts_tried": 21}, {"distance_Å": 0.7, "screening": 0.0167, "electrons": "47 σ, 57 π, 27 δ, 6 φ", "spin": 5, "S²": 8.76, "highest_filled_level_eV": -3.16, "dipole_D": 0.01, "spin_in_other_methods": {"Hartree–Fock": 7}, "next_configuration_eV": 0.38, "starts_tried": 31}, {"distance_Å": 0.8, "screening": 0.0117, "electrons": "49 σ, 57 π, 27 δ, 4 φ", "spin": 3, "S²": 3.87, "highest_filled_level_eV": -3.24, "dipole_D": 1.12, "spin_in_other_methods": {"PBE0": 5, "ωB97M-V": 5, "Hartree–Fock": 5, "MP2": 5, "CCSD(T)": 5}, "next_configuration_eV": 0.03, "starts_tried": 29}, {"distance_Å": 0.9, "screening": 0.00823, "electrons": "51 σ, 57 π, 25 δ, 4 φ", "spin": 3, "S²": 3.77, "highest_filled_level_eV": -2.73, "dipole_D": 0.89, "next_configuration_eV": 0.54, "starts_tried": 24}, {"distance_Å": 1.0, "screening": 0.0058, "electrons": "51 σ, 58 π, 24 δ, 4 φ", "spin": 1, "S²": 1.76, "highest_filled_level_eV": -2.64, "dipole_D": -1.45, "spin_in_other_methods": {"LDA": 3, "PBE0": 3, "ωB97M-V": 3, "Hartree–Fock": 3, "MP2": 3, "CCSD(T)": 3}, "next_configuration_eV": 0.12, "starts_tried": 19}, {"distance_Å": 1.1, "screening": 0.00412, "electrons": "50 σ, 59 π, 24 δ, 4 φ", "spin": 1, "S²": 0.76, "highest_filled_level_eV": -2.64, "dipole_D": -3.32, "next_configuration_eV": 0.5, "starts_tried": 15}, {"distance_Å": 1.2, "screening": 0.00296, "electrons": "50 σ, 59 π, 24 δ, 4 φ", "spin": 1, "S²": 0.76, "highest_filled_level_eV": -2.81, "dipole_D": -4.72, "next_configuration_eV": 0.81, "starts_tried": 14}, {"distance_Å": 1.3, "screening": 0.00216, "electrons": "50 σ, 59 π, 24 δ, 4 φ", "spin": 1, "S²": 0.76, "highest_filled_level_eV": -2.87, "dipole_D": -5.81, "next_configuration_eV": 0.91, "starts_tried": 14}, {"distance_Å": 1.4, "screening": 0.0016, "electrons": "50 σ, 59 π, 24 δ, 4 φ", "spin": 1, "S²": 0.76, "highest_filled_level_eV": -2.85, "dipole_D": -6.6, "next_configuration_eV": 0.88, "starts_tried": 14}, {"distance_Å": 1.5, "screening": 0.00119, "electrons": "50 σ, 59 π, 24 δ, 4 φ", "spin": 1, "S²": 0.76, "highest_filled_level_eV": -2.8, "dipole_D": -7.12, "next_configuration_eV": 0.77, "starts_tried": 14}, {"distance_Å": 1.6, "screening": 0.000887, "electrons": "50 σ, 59 π, 24 δ, 4 φ", "spin": 1, "S²": 0.76, "highest_filled_level_eV": -2.73, "dipole_D": -7.43, "next_configuration_eV": 0.66, "starts_tried": 14}, {"distance_Å": 1.8, "screening": 0.000493, "electrons": "50 σ, 59 π, 24 δ, 4 φ", "spin": 1, "S²": 0.76, "highest_filled_level_eV": -2.57, "dipole_D": -7.65, "spin_in_other_methods": {"Hartree–Fock": 3}, "next_configuration_eV": 0.44, "starts_tried": 14}, {"distance_Å": 2.0, "screening": 0.000267, "electrons": "50 σ, 59 π, 24 δ, 4 φ", "spin": 1, "S²": 0.76, "highest_filled_level_eV": -2.42, "dipole_D": -7.73, "spin_in_other_methods": {"Hartree–Fock": 3}, "next_configuration_eV": 0.22, "starts_tried": 16}, {"distance_Å": 2.2, "screening": 0.000135, "electrons": "51 σ, 58 π, 24 δ, 4 φ", "spin": 3, "S²": 3.76, "highest_filled_level_eV": -2.92, "dipole_D": -1.26, "spin_in_other_methods": {"LDA": 1, "ωB97M-V": 1}, "next_configuration_eV": 0.02, "starts_tried": 17}, {"distance_Å": 2.4, "screening": 4.99e-05, "electrons": "51 σ, 58 π, 24 δ, 4 φ", "spin": 3, "S²": 3.76, "highest_filled_level_eV": -2.96, "dipole_D": -1.87, "next_configuration_eV": 0.32, "starts_tried": 17}, {"distance_Å": 2.6, "screening": -2.96e-06, "electrons": "51 σ, 58 π, 24 δ, 4 φ", "spin": 3, "S²": 3.76, "highest_filled_level_eV": -3.05, "dipole_D": -3.07, "next_configuration_eV": 0.65, "starts_tried": 18}, {"distance_Å": 2.8, "screening": -3.38e-05, "electrons": "51 σ, 58 π, 24 δ, 4 φ", "spin": 3, "S²": 3.76, "highest_filled_level_eV": -3.16, "dipole_D": -4.03, "next_configuration_eV": 0.77, "starts_tried": 18}]}, "convergence_with_the_basis": [{"distance_Å": 0.6, "r²SCAN_eV": {"double_zeta": 2737.2, "triple_zeta": 2676.0, "quadruple_zeta": 2659.7}, "triple_over_quadruple_in_%": 0.6}, {"distance_Å": 1.1, "r²SCAN_eV": {"double_zeta": 251.8, "triple_zeta": 244.4, "quadruple_zeta": 243.0}, "triple_over_quadruple_in_%": 0.6}, {"distance_Å": 1.6, "r²SCAN_eV": {"double_zeta": 36.92, "triple_zeta": 36.21, "quadruple_zeta": 35.82}, "triple_over_quadruple_in_%": 1.1}, {"distance_Å": 2.2, "r²SCAN_eV": {"double_zeta": 4.153, "triple_zeta": 4.016, "quadruple_zeta": 3.95}, "triple_over_quadruple_in_%": 1.7}], "against_VASP": {"about": "How close VASP's PAW files can come. These are other runs than those above: r²SCAN without spin and with Fermi smearing of 0.3 eV, for the pair and its atoms, so that both codes treat spin and occupations alike. The values are free energies. VASP had its PBE-made files, a cubic box of 11 Å and the stated cutoff. Its error is against PySCF with all electrons, and includes those of its frozen cores, its overlapping spheres, its cutoff and its box, and that of PySCF's basis. The box's reached 3.5% in tests with Cs, at 3 eV. VASP's error is given as a percentage only where the all-electron repulsion is over 3 eV. A null is a run that didn't converge or finish, as VASP's may not where its spheres overlap far.", "values": [{"distance_Å": 1.1, "all_electrons_eV": 244.5, "VASP_eV": {"Ba_sv and Tl at 400 eV": 124.1, "Ba_sv and Tl_d at 400 eV": 253.7, "Ba_sv_GW and Tl_sv_GW at 900 eV": 248.3}, "error_in_%": {"Ba_sv and Tl at 400 eV": -49.2, "Ba_sv and Tl_d at 400 eV": 3.8, "Ba_sv_GW and Tl_sv_GW at 900 eV": 1.5}}, {"distance_Å": 1.2, "all_electrons_eV": 161.4, "VASP_eV": {"Ba_sv and Tl at 400 eV": 98.78, "Ba_sv and Tl_d at 400 eV": 183.5, "Ba_sv_GW and Tl_sv_GW at 900 eV": 167.2}, "error_in_%": {"Ba_sv and Tl at 400 eV": -38.8, "Ba_sv and Tl_d at 400 eV": 13.7, "Ba_sv_GW and Tl_sv_GW at 900 eV": 3.6}}, {"distance_Å": 1.3, "all_electrons_eV": 108.8, "VASP_eV": {"Ba_sv and Tl at 400 eV": 79.93, "Ba_sv and Tl_d at 400 eV": 132.6, "Ba_sv_GW and Tl_sv_GW at 900 eV": 113.0}, "error_in_%": {"Ba_sv and Tl at 400 eV": -26.6, "Ba_sv and Tl_d at 400 eV": 21.8, "Ba_sv_GW and Tl_sv_GW at 900 eV": 3.8}}, {"distance_Å": 1.4, "all_electrons_eV": 74.68, "VASP_eV": {"Ba_sv and Tl at 400 eV": 65.7, "Ba_sv and Tl_d at 400 eV": 94.32, "Ba_sv_GW and Tl_sv_GW at 900 eV": 76.98}, "error_in_%": {"Ba_sv and Tl at 400 eV": -12.0, "Ba_sv and Tl_d at 400 eV": 26.3, "Ba_sv_GW and Tl_sv_GW at 900 eV": 3.1}}, {"distance_Å": 1.5, "all_electrons_eV": 51.88, "VASP_eV": {"Ba_sv and Tl at 400 eV": 54.18, "Ba_sv and Tl_d at 400 eV": 65.86, "Ba_sv_GW and Tl_sv_GW at 900 eV": 53.0}, "error_in_%": {"Ba_sv and Tl at 400 eV": 4.4, "Ba_sv and Tl_d at 400 eV": 26.9, "Ba_sv_GW and Tl_sv_GW at 900 eV": 2.2}}, {"distance_Å": 1.6, "all_electrons_eV": 36.33, "VASP_eV": {"Ba_sv and Tl at 400 eV": 43.82, "Ba_sv and Tl_d at 400 eV": 45.39, "Ba_sv_GW and Tl_sv_GW at 900 eV": 36.84}, "error_in_%": {"Ba_sv and Tl at 400 eV": 20.6, "Ba_sv and Tl_d at 400 eV": 25.0, "Ba_sv_GW and Tl_sv_GW at 900 eV": 1.4}}, {"distance_Å": 1.8, "all_electrons_eV": 17.97, "VASP_eV": {"Ba_sv and Tl at 400 eV": 25.59, "Ba_sv and Tl_d at 400 eV": 21.28, "Ba_sv_GW and Tl_sv_GW at 900 eV": 18.1}, "error_in_%": {"Ba_sv and Tl at 400 eV": 42.4, "Ba_sv and Tl_d at 400 eV": 18.4, "Ba_sv_GW and Tl_sv_GW at 900 eV": 0.7}}, {"distance_Å": 2.0, "all_electrons_eV": 8.775, "VASP_eV": {"Ba_sv and Tl at 400 eV": 13.09, "Ba_sv and Tl_d at 400 eV": 10.02, "Ba_sv_GW and Tl_sv_GW at 900 eV": 8.838}, "error_in_%": {"Ba_sv and Tl at 400 eV": 49.2, "Ba_sv and Tl_d at 400 eV": 14.2, "Ba_sv_GW and Tl_sv_GW at 900 eV": 0.7}}, {"distance_Å": 2.2, "all_electrons_eV": 4.048, "VASP_eV": {"Ba_sv and Tl at 400 eV": 6.064, "Ba_sv and Tl_d at 400 eV": 4.608, "Ba_sv_GW and Tl_sv_GW at 900 eV": 4.107}, "error_in_%": {"Ba_sv and Tl at 400 eV": 49.8, "Ba_sv and Tl_d at 400 eV": 13.8, "Ba_sv_GW and Tl_sv_GW at 900 eV": 1.5}}, {"distance_Å": 2.4, "all_electrons_eV": 1.595, "VASP_eV": {"Ba_sv and Tl at 400 eV": 2.462, "Ba_sv and Tl_d at 400 eV": 1.896, "Ba_sv_GW and Tl_sv_GW at 900 eV": 1.666}}]}, "run_times": ["a free atom's levels in PySCF, in r²SCAN and then Hartree–Fock, to choose its frozen core, 2 runs (1 atoms): 6 to 9 s each on 16 vCPUs (AMD EPYC).", "all-electron runs of a free atom in PySCF: a search of its configurations in r²SCAN, and then LDA, PBE0, ωB97M-V, Hartree–Fock, MP2 and CCSD(T), 2 runs (1 atoms): 54 to 113 s each on 16 vCPUs (AMD EPYC).", "all-electron runs of the pair at each distance in PySCF: a search of its configurations in r²SCAN, and then LDA, PBE0, ωB97M-V, Hartree–Fock, MP2 and CCSD(T) (2 atoms): 11,638 s on 32 vCPUs (AMD EPYC).", "a search of the pair's configurations, in all-electron Hartree–Fock in PySCF (2 atoms): 4,770 s on 32 vCPUs (AMD EPYC).", "all-electron r²SCAN single points without spin in PySCF, of the pair and its atoms (2 atoms): 517 s on 16 vCPUs (Intel Xeon)."]}